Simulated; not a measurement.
{"film": "amorphous Si₂N₂O", "gas": "H₂", "bond": "Si–N", "reaction": "Si–N + H₂ → Si–H + H–N", "method": "Plane-wave PAW DFT in VASP 6.6.1, at Γ, in fixed periodic cells with one molecule and no spin. The learned potential PET-MAD, with D3(BJ), proposed paths from each bond's roomiest sides, chose the bonds that DFT repeats, and chose the optimiser's steps. r²SCAN+rVV10 converged every minimum and saddle on its own forces at 400 eV, and relaxed down both sides of each saddle. Vibrations, and the energies that an outcome or a doubt quotes, are also at those settings. The other energies are single points at those structures, at 600 eV and with harder PAW datasets for most non-metals, in r²SCAN+rVV10, r²SCAN, rev-vdW-DF2 and PBE0-D3(BJ), of which the last three may prefer other structures. The top and the products were also tried as a triplet and with opposed spins, in r²SCAN+rVV10.", "cells": "The film is modelled by 6 periodic cells, with no surface, which were chosen from 32 for a low energy, a wide gap and few dangling bonds. First the learned potential PET-MAD-S 1.6 quenched 1 from the melt at a median of about 60 K/ps, with springs to keep hot anions from pairing; learned NEP potentials quenched 5 from the melt at a median of about 4 K/ps and a chosen density, with springs against gas molecules, and the learned PET-MAD-S 1.6 annealed those. r²SCAN, in an earlier build of our DFT code, then aged each by keeping whichever of over 100 local disturbances lowered it, and r²SCAN+rVV10 relaxed it to zero stress. This record uses 3 of them, with their atoms relaxed again in VASP.", "atoms_in_a_cell": {"N": 44, "O": 22, "Si": 44}, "check_against_measurements": "These reactions missed our check against the literature, which is thin, and covers only H₂O and H₂ at Si–O, Ge–O, Si–Si and Si–N. With zero-point energies, r²SCAN+rVV10's lowest energies of reaction were 0.5 to 1.6 eV under four measured enthalpies, in silica, a sodium silicate and amorphous silicon, with one sign right. That mean error of 1.1 eV, or 530% of their size, misses both our first mark of 35% and the looser 0.3 eV that replaced it. Looking afterwards, we found each measured value between our lowest and typical ones, so these quickly made cells' most strained bonds are probably weaker than those that such measurements see. Only two of three measured orders were right, as H₂ came out harder to free from silicon than from its nitride. Two barriers met their mark of 25% on average, which says little: H₂'s release from silicon was 36% too high, and SiO₂'s typical barrier for H₂O matched a value that a model only extrapolates from the growth of cracks.", "known_errors": "In 14 such reactions of small molecules, all four functionals put the top too low against CCSD(T), by 0.16 to 0.23 eV on average (12 to 18%). So their agreement doesn't bound the error, and a rate may be 10³ to 10⁴ times too high at 25 °C, though tunnelling would raise the true one. Their energies of reaction were 0.03 to 0.05 eV off (4 to 8%). At 26 bonds in films, none of them a sulphide or selenide, our second DFT code agreed in r²SCAN+rVV10 to about 0.01 eV (1 to 2%). So did a 2×2×2 mesh, but for In₂O₃ and silicon's Si–Si, where it was 0.05 to 0.08 eV higher (3 to 13%). The search can miss the molecule's lowest pose near a bond, which leaves a barrier too low. The rest is by the learned potential. In a cell twice as wide, tops moved by 0.05 eV on average (3%) and products by 0.08 eV (13%), mostly down. The choice of random bonds leaves a typical value unsure by about 0.2 eV (11% of a top, and 27% of an energy of reaction), and a lowest value depends on these cells' few most strained bonds. In eight cases of silicon's compounds with no metal, a search with twice the effort moved no lowest or median top or energy of reaction by over 0.07 eV (7% of their mean size).", "definitions": "The molecule H–Y splits across one of the film's bonds M–X, to give M–Y and X–H. Here M is Si, X is N, and Y is the molecule's other H. Energies over the free gas include the strain of making room in a cell of fixed volume, which a surface would spare, and which can outweigh the bonds' own energies in a dense film or for a large molecule. The molecule reacts alone, inside the film. A second molecule, a surface, a charge or a radical can lower the barrier greatly. Other reactions, as where H goes to an atom that isn't bonded to M, weren't searched, and may be easier or end lower. These products too may lie lower once they have moved further apart. The top is the path's highest saddle, and the barrier counts from the lowest minimum found before it, which is usually the intact molecule near the bond or bound to M. Its way through the film to that minimum isn't included, and may be the slower step. The potential also proposed other forms of the molecule and of the products near the path's two ends, and the ways between those and the path weren't followed. The energy of reaction is that of the products' lowest form found. Where the film relaxed lower once the gas was taken away, energies count from that. Rates are for one bond, by harmonic transition-state theory, with no tunnelling or back reaction. Only the molecule, M, X and X's own H vibrate, none more softly than 60 cm⁻¹. A prefactor goes with the barrier as given, and so holds the zero-point term. The rate at 1 bar is the rate once there times the chance that a molecule is there, in equilibrium with an ideal gas, and free energies have each gas at 1 bar. The film needn't last at these temperatures.", "search": "The cells have 396 such bonds. The potential searched 24 at random, and 24 more whose tops or products were their cell's lowest in a quicker look at the rest. At the random ones it found a saddle at 23 and other bonds reacting too or instead at 1. Those counts aren't DFT's.", "summary_eV": {"the lowest top over the free gas": {"r²SCAN+rVV10": 1.08, "r²SCAN": 1.18, "rev-vdW-DF2": 1.21, "PBE0-D3(BJ)": 0.97}, "the barrier at the bond with the lowest top": {"r²SCAN+rVV10": 0.55, "r²SCAN": 0.54, "rev-vdW-DF2": 0.62, "PBE0-D3(BJ)": 0.54}, "the lowest energy of reaction": {"r²SCAN+rVV10": -0.72, "r²SCAN": -0.65, "rev-vdW-DF2": -0.43, "PBE0-D3(BJ)": -0.94}, "a typical top over the free gas": {"r²SCAN+rVV10": 2.82, "r²SCAN": 2.95, "rev-vdW-DF2": 2.76, "PBE0-D3(BJ)": 2.7, "note": "It's over 3 bonds. M and X stay bonded at 2 of them."}, "a typical barrier": {"r²SCAN+rVV10": 2.27, "r²SCAN": 2.28, "rev-vdW-DF2": 2.2, "PBE0-D3(BJ)": 2.24, "note": "It's over 3 bonds. M and X stay bonded at 2 of them."}, "a typical energy of reaction": {"r²SCAN+rVV10": 1.85, "r²SCAN": 1.97, "rev-vdW-DF2": 1.82, "PBE0-D3(BJ)": 1.68, "note": "It's over 3 bonds. M and X stay bonded at 2 of them."}}, "methods_agree_on": {"the sign of the lowest energy of reaction": true, "the sign of a typical energy of reaction": true, "the order of the bonds' tops": true, "the order of their energies of reaction": false}, "bonds": [{"cell": 1, "atoms_M_and_X": [70, 14], "chosen_for": "a low top", "outcome": "The path has 2 saddles. With the rest of the film held, the reacting atoms have no unstable vibration at the top, so their softest stands in for it, and any rate is rougher.", "over_the_free_gas_and_the_bare_film_eV": {"before the top": {"r²SCAN+rVV10": 0.54, "r²SCAN": 0.65, "rev-vdW-DF2": 0.58, "PBE0-D3(BJ)": 0.46}, "top": {"r²SCAN+rVV10": 1.22, "r²SCAN": 1.34, "rev-vdW-DF2": 1.23, "PBE0-D3(BJ)": 1.09}, "products": {"r²SCAN+rVV10": 0.38, "r²SCAN": 0.47, "rev-vdW-DF2": 0.52, "PBE0-D3(BJ)": 0.18}}, "barrier_eV": {"r²SCAN+rVV10": 0.69, "r²SCAN": 0.68, "rev-vdW-DF2": 0.66, "PBE0-D3(BJ)": 0.63}, "r²SCAN+rVV10": {"zero-point_energies_to_add_eV": {"before the top": 0.13, "top": 0.26, "products": 0.3}, "each_step's_start,_saddle_and_end_over_the_path's_start,_at_the_search's_settings,_eV": [[0.0, 0.65, 0.35], [0.35, 0.69, -0.14]], "bare_film": {"M's_neighbours_Å": "N 1.74, N 1.76, N 1.77, N 1.81", "X's_neighbours_Å": "Si 1.75, Si 1.77, Si 1.78", "angles_at_X_from_M_degrees": [120, 132], "distances_Å": {"M–X": 1.77}, "Bader_charges": {"M": 3.06, "X": -2.3}, "gap_at_Γ_eV": {"r²SCAN+rVV10": 4.11, "PBE0-D3(BJ)": 5.91}}, "before the top": {"distances_Å": {"M–X": 1.78, "M–Y": 4.0, "Y–H": 0.74, "X–H": 2.53}, "Bader_charges": {"M": 3.06, "X": -2.3, "Y": -0.02, "H": 0.0}, "Y's_neighbours_Å": "H 0.74", "gap_at_Γ_eV": {"r²SCAN+rVV10": 4.14, "PBE0-D3(BJ)": 5.93}}, "top": {"distances_Å": {"M–X": 1.97, "M–Y": 2.1, "Y–H": 1.68, "X–H": 1.03}, "Bader_charges": {"M": 2.98, "X": -1.99, "Y": -0.68, "H": 0.44}, "other_bonds_changed": {"made": {"Si–H(Y)": 1}}, "gap_at_Γ_eV": {"r²SCAN+rVV10": 3.85, "PBE0-D3(BJ)": 5.52}}, "products": {"distances_Å": {"M–X": 2.84, "M–Y": 1.45, "Y–H": 1.96, "X–H": 1.02}, "Bader_charges": {"M": 2.99, "X": -1.95, "Y": -0.68, "H": 0.41}, "Y's_neighbours_Å": "Si 1.45", "gap_at_Γ_eV": {"r²SCAN+rVV10": 3.99, "PBE0-D3(BJ)": 5.79}}, "atoms_about_M_at_the_top_Å": "Si(M) 0.00 0.00 0.00; N -0.74 0.98 -1.22; N -1.10 -0.82 1.11; N 0.37 1.17 1.29; N(X) 0.98 -1.66 -0.41; H(Y) 2.06 0.19 -0.31; H(H) 1.82 -1.41 0.13; Si -0.88 0.45 2.24; Si 0.51 -3.27 0.23; N 2.08 -0.40 -2.61; Si 1.81 -1.97 -2.09; Si 3.16 0.45 -1.36; N 2.75 2.12 -1.61; O -0.20 -3.79 -1.10; O 1.82 -3.69 1.09; N 4.21 1.01 0.07; Si 3.57 2.60 -0.17; N 3.27 -2.72 -1.70", "rates": {"25 °C": {"log10_prefactor_per_s": 10.2, "log10_rate_once_there_per_s": -1.4, "log10_rate_at_1_bar_per_s": -17.6, "its_range_over_the_methods": [-19.5, -15.2], "free_energy_of_reaction_eV": 0.99}, "400 °C": {"log10_prefactor_per_s": 11.0, "log10_rate_once_there_per_s": 5.9, "log10_rate_at_1_bar_per_s": -4.4, "its_range_over_the_methods": [-5.2, -3.3], "free_energy_of_reaction_eV": 1.49}, "900 °C": {"log10_prefactor_per_s": 11.1, "log10_rate_once_there_per_s": 8.2, "log10_rate_at_1_bar_per_s": 0.1, "its_range_over_the_methods": [-0.4, 0.6], "free_energy_of_reaction_eV": 2.18}}}}, {"cell": 1, "atoms_M_and_X": [100, 19], "chosen_for": "being typical", "outcome": "The path has 3 saddles. With the rest of the film held, the reacting atoms have no unstable vibration at the top, so their softest stands in for it, and any rate is rougher. The products' lowest form is 0.21 eV under the path's own end. M and X stay bonded in the products.", "over_the_free_gas_and_the_bare_film_eV": {"before the top": {"r²SCAN+rVV10": 0.9, "r²SCAN": 1.02, "rev-vdW-DF2": 0.88, "PBE0-D3(BJ)": 0.78}, "top": {"r²SCAN+rVV10": 2.78, "r²SCAN": 2.91, "rev-vdW-DF2": 2.62, "PBE0-D3(BJ)": 2.63}, "products": {"r²SCAN+rVV10": 1.72, "r²SCAN": 1.84, "rev-vdW-DF2": 1.6, "PBE0-D3(BJ)": 1.55}}, "barrier_eV": {"r²SCAN+rVV10": 1.88, "r²SCAN": 1.89, "rev-vdW-DF2": 1.73, "PBE0-D3(BJ)": 1.85}, "r²SCAN+rVV10": {"zero-point_energies_to_add_eV": {"before the top": 0.18, "top": 0.27, "products": 0.33}, "each_step's_start,_saddle_and_end_over_the_path's_start,_at_the_search's_settings,_eV": [[0.0, 0.98, 0.89], [0.89, 1.87, 0.8], [0.8, 1.01, 1.0]], "bare_film": {"M's_neighbours_Å": "O 1.61, N 1.73, N 1.74, N 1.78", "X's_neighbours_Å": "Si 1.67, Si 1.72, Si 1.73", "angles_at_X_from_M_degrees": [86, 119], "distances_Å": {"M–X": 1.73}, "Bader_charges": {"M": 3.12, "X": -2.34}, "gap_at_Γ_eV": {"r²SCAN+rVV10": 4.11, "PBE0-D3(BJ)": 5.91}}, "before the top": {"distances_Å": {"M–X": 1.73, "M–Y": 3.6, "Y–H": 0.74, "X–H": 2.23}, "Bader_charges": {"M": 3.12, "X": -2.32, "Y": -0.1, "H": 0.05}, "Y's_neighbours_Å": "H 0.74", "gap_at_Γ_eV": {"r²SCAN+rVV10": 4.14, "PBE0-D3(BJ)": 5.93}}, "top": {"distances_Å": {"M–X": 1.88, "M–Y": 2.25, "Y–H": 1.82, "X–H": 1.03}, "Bader_charges": {"M": 3.1, "X": -2.03, "Y": -0.73, "H": 0.45}, "other_bonds_changed": {"made": {"Si–H(Y)": 1}}, "gap_at_Γ_eV": {"r²SCAN+rVV10": 3.54, "PBE0-D3(BJ)": 5.24}}, "products": {"distances_Å": {"M–X": 2.01, "M–Y": 1.44, "Y–H": 2.49, "X–H": 1.03}, "Bader_charges": {"M": 3.05, "X": -2.03, "Y": -0.7, "H": 0.45}, "Y's_neighbours_Å": "Si 1.44", "gap_at_Γ_eV": {"r²SCAN+rVV10": 4.03, "PBE0-D3(BJ)": 5.78}}, "atoms_about_M_at_the_top_Å": "Si(M) 0.00 0.00 0.00; O 0.12 1.57 0.35; N 0.04 -0.69 -1.56; N -1.31 -0.69 0.98; N(X) 1.20 -0.96 1.08; H(Y) 2.05 -0.29 -0.86; H(H) 1.76 -1.54 0.44; Si -0.29 -1.98 1.37; Si 1.59 0.18 -2.28; Si -1.20 2.39 0.95; Si -0.21 -2.41 -1.57; N -2.43 1.57 0.00; Si -2.85 0.06 0.62; N -0.03 -3.05 0.06; N 1.33 1.96 -2.02; Si 2.47 -0.01 1.90; O 3.13 0.93 0.75; O 1.65 0.95 2.85; Si 3.83 0.27 -0.58; O -0.35 -2.72 2.78; N 3.38 0.63 -2.23; N 4.07 -1.40 -0.12; O 3.06 -2.16 -2.55; N 3.69 -1.05 2.55", "rates": {"25 °C": {"log10_prefactor_per_s": 11.0, "log10_rate_once_there_per_s": -20.8, "log10_rate_at_1_bar_per_s": -44.1, "its_range_over_the_methods": [-46.3, -41.3], "free_energy_of_reaction_eV": 2.35}, "400 °C": {"log10_prefactor_per_s": 11.7, "log10_rate_once_there_per_s": -2.4, "log10_rate_at_1_bar_per_s": -16.2, "its_range_over_the_methods": [-17.1, -14.9], "free_energy_of_reaction_eV": 2.87}, "900 °C": {"log10_prefactor_per_s": 11.8, "log10_rate_once_there_per_s": 3.7, "log10_rate_at_1_bar_per_s": -6.7, "its_range_over_the_methods": [-7.3, -6.0], "free_energy_of_reaction_eV": 3.57}}}}, {"cell": 2, "atoms_M_and_X": [78, 16], "chosen_for": "being typical", "outcome": "The path has 2 saddles.", "over_the_free_gas_and_the_bare_film_eV": {"before the top": {"r²SCAN+rVV10": 0.44, "r²SCAN": 0.57, "rev-vdW-DF2": 0.47, "PBE0-D3(BJ)": 0.36}, "top": {"r²SCAN+rVV10": 2.89, "r²SCAN": 2.99, "rev-vdW-DF2": 2.94, "PBE0-D3(BJ)": 2.73}, "products": {"r²SCAN+rVV10": 1.71, "r²SCAN": 1.8, "rev-vdW-DF2": 1.82, "PBE0-D3(BJ)": 1.46}}, "barrier_eV": {"r²SCAN+rVV10": 2.45, "r²SCAN": 2.42, "rev-vdW-DF2": 2.47, "PBE0-D3(BJ)": 2.37}, "r²SCAN+rVV10": {"zero-point_energies_to_add_eV": {"before the top": 0.15, "top": 0.17, "products": 0.3}, "top's_imaginary_wavenumber_with_the_rest_of_the_film_held_per_cm": 1131, "each_step's_start,_saddle_and_end_over_the_path's_start,_at_the_search's_settings,_eV": [[0.0, 2.44, 1.82], [1.82, 2.06, 1.27]], "bare_film": {"M's_neighbours_Å": "O 1.65, N 1.73, N 1.75, N 1.77", "X's_neighbours_Å": "Si 1.75, Si 1.75, Si 1.75", "angles_at_X_from_M_degrees": [119, 132], "distances_Å": {"M–X": 1.75}, "Bader_charges": {"M": 3.13, "X": -2.33}, "gap_at_Γ_eV": {"r²SCAN+rVV10": 3.6, "PBE0-D3(BJ)": 5.38}}, "before the top": {"distances_Å": {"M–X": 1.75, "M–Y": 3.35, "Y–H": 0.74, "X–H": 3.64}, "Bader_charges": {"M": 3.13, "X": -2.33, "Y": 0.01, "H": -0.03}, "Y's_neighbours_Å": "H 0.74", "gap_at_Γ_eV": {"r²SCAN+rVV10": 3.64, "PBE0-D3(BJ)": 5.42}}, "top": {"distances_Å": {"M–X": 1.97, "M–Y": 1.59, "Y–H": 1.16, "X–H": 1.18}, "Bader_charges": {"M": 3.1, "X": -2.13, "Y": -0.59, "H": 0.36}, "other_bonds_changed": {"made": {"Si(M)–H(H)": 1}}, "gap_at_Γ_eV": {"r²SCAN+rVV10": 3.63, "PBE0-D3(BJ)": 5.41}}, "products": {"distances_Å": {"M–X": 2.48, "M–Y": 1.45, "Y–H": 2.96, "X–H": 1.02}, "Bader_charges": {"M": 3.06, "X": -2.0, "Y": -0.7, "H": 0.43}, "Y's_neighbours_Å": "Si 1.45", "gap_at_Γ_eV": {"r²SCAN+rVV10": 3.66, "PBE0-D3(BJ)": 5.44}}, "atoms_about_M_at_the_top_Å": "Si(M) 0.00 0.00 0.00; H(Y) -1.04 1.00 0.65; O 1.12 -1.26 -0.15; H(H) -1.08 0.06 1.32; N -0.93 -0.07 -1.46; N 1.17 1.28 0.52; N(X) -1.09 -1.12 1.20; Si -1.09 -1.65 -2.16; Si 1.08 1.69 2.18; Si -1.91 1.26 -2.02; Si -0.42 -2.51 2.03; Si -2.83 -1.07 1.48; N -0.50 1.87 2.80; O 0.97 -1.99 2.79; N -3.05 1.78 -0.79; N 0.06 -3.65 0.89; N -2.91 0.25 2.60; N -3.84 -0.98 0.08; Si -1.55 0.81 3.59; N -0.55 -0.42 4.22; N -1.54 -2.86 3.24; N -3.47 -2.64 1.75", "rates": {"25 °C": {"log10_prefactor_per_s": 12.2, "log10_rate_once_there_per_s": -29.1, "log10_rate_at_1_bar_per_s": -44.2, "its_range_over_the_methods": [-45.9, -41.4], "free_energy_of_reaction_eV": 2.32}, "400 °C": {"log10_prefactor_per_s": 12.2, "log10_rate_once_there_per_s": -6.1, "log10_rate_at_1_bar_per_s": -16.0, "its_range_over_the_methods": [-16.8, -14.8], "free_energy_of_reaction_eV": 2.82}, "900 °C": {"log10_prefactor_per_s": 12.1, "log10_rate_once_there_per_s": 1.6, "log10_rate_at_1_bar_per_s": -6.5, "its_range_over_the_methods": [-6.9, -5.8], "free_energy_of_reaction_eV": 3.51}}}}, {"cell": 2, "atoms_M_and_X": [105, 44], "chosen_for": "a low top and low products", "outcome": "The path has one saddle.", "over_the_free_gas_and_the_bare_film_eV": {"before the top": {"r²SCAN+rVV10": 0.53, "r²SCAN": 0.64, "rev-vdW-DF2": 0.59, "PBE0-D3(BJ)": 0.43}, "top": {"r²SCAN+rVV10": 1.08, "r²SCAN": 1.18, "rev-vdW-DF2": 1.21, "PBE0-D3(BJ)": 0.97}, "products": {"r²SCAN+rVV10": -0.72, "r²SCAN": -0.65, "rev-vdW-DF2": -0.43, "PBE0-D3(BJ)": -0.94}}, "barrier_eV": {"r²SCAN+rVV10": 0.55, "r²SCAN": 0.54, "rev-vdW-DF2": 0.62, "PBE0-D3(BJ)": 0.54}, "r²SCAN+rVV10": {"zero-point_energies_to_add_eV": {"before the top": 0.17, "top": 0.16, "products": 0.31}, "top's_imaginary_wavenumber_with_the_rest_of_the_film_held_per_cm": 484, "bare_film": {"M's_neighbours_Å": "N 1.72, N 1.76, N 1.83, N 1.88", "X's_neighbours_Å": "Si 1.74, Si 1.79, Si 1.88", "angles_at_X_from_M_degrees": [89, 156], "distances_Å": {"M–X": 1.88}, "Bader_charges": {"M": 3.02, "X": -2.24}, "gap_at_Γ_eV": {"r²SCAN+rVV10": 3.6, "PBE0-D3(BJ)": 5.38}}, "before the top": {"distances_Å": {"M–X": 1.89, "M–Y": 2.42, "Y–H": 0.75, "X–H": 2.25}, "Bader_charges": {"M": 3.02, "X": -2.25, "Y": 0.04, "H": -0.06}, "Y's_neighbours_Å": "H 0.75", "gap_at_Γ_eV": {"r²SCAN+rVV10": 3.74, "PBE0-D3(BJ)": 5.51}}, "top": {"distances_Å": {"M–X": 2.43, "M–Y": 1.84, "Y–H": 0.82, "X–H": 1.71}, "Bader_charges": {"M": 3.03, "X": -2.16, "Y": -0.17, "H": 0.06}, "gap_at_Γ_eV": {"r²SCAN+rVV10": 3.9, "PBE0-D3(BJ)": 5.69}}, "products": {"distances_Å": {"M–X": 2.92, "M–Y": 1.47, "Y–H": 1.43, "X–H": 1.03}, "Bader_charges": {"M": 3.0, "X": -2.01, "Y": -0.67, "H": 0.45}, "Y's_neighbours_Å": "Si 1.47", "gap_at_Γ_eV": {"r²SCAN+rVV10": 3.9, "PBE0-D3(BJ)": 5.69}}, "atoms_about_M_at_the_top_Å": "Si(M) 0.00 0.00 0.00; N 1.27 -1.13 0.12; N 0.39 1.45 0.85; H(H) -1.51 -0.41 0.82; N -0.55 0.25 -1.66; H(Y) -1.78 0.24 0.39; N(X) -0.66 -1.62 1.69; Si 0.78 -2.37 1.23; Si 2.49 -1.04 -1.08; Si 1.37 1.27 2.31; Si -0.61 2.88 0.46; Si -1.86 1.46 -1.89; O 1.21 -0.14 3.14; O -2.83 -1.97 -0.52; N -3.25 0.81 -1.06; O -1.61 2.74 1.72; O 0.68 -3.79 0.39; Si -1.80 -2.34 2.67; Si -3.64 -0.88 -1.43; N 1.89 -2.71 2.55; O -3.44 0.88 2.67; N -2.66 -3.55 1.74; O -3.14 -1.57 3.25; N -0.98 -3.11 4.08", "rates": {"25 °C": {"log10_prefactor_per_s": 12.8, "log10_rate_once_there_per_s": 3.5, "log10_rate_at_1_bar_per_s": -13.5, "its_range_over_the_methods": [-15.7, -11.6], "free_energy_of_reaction_eV": -0.11}, "400 °C": {"log10_prefactor_per_s": 12.8, "log10_rate_once_there_per_s": 8.6, "log10_rate_at_1_bar_per_s": -2.4, "its_range_over_the_methods": [-3.3, -1.5], "free_energy_of_reaction_eV": 0.39}, "900 °C": {"log10_prefactor_per_s": 12.7, "log10_rate_once_there_per_s": 10.3, "log10_rate_at_1_bar_per_s": 1.4, "its_range_over_the_methods": [0.9, 1.9], "free_energy_of_reaction_eV": 1.09}}}}, {"cell": 3, "atoms_M_and_X": [71, 28], "chosen_for": "being typical", "outcome": "The path has one saddle. The products' lowest form is 0.42 eV under the path's own end. M and X stay bonded in the products.", "over_the_free_gas_and_the_bare_film_eV": {"before the top": {"r²SCAN+rVV10": 0.31, "r²SCAN": 0.43, "rev-vdW-DF2": 0.34, "PBE0-D3(BJ)": 0.23}, "top": {"r²SCAN+rVV10": 2.8, "r²SCAN": 2.94, "rev-vdW-DF2": 2.72, "PBE0-D3(BJ)": 2.74}, "products": {"r²SCAN+rVV10": 2.13, "r²SCAN": 2.28, "rev-vdW-DF2": 2.02, "PBE0-D3(BJ)": 2.04}}, "barrier_eV": {"r²SCAN+rVV10": 2.49, "r²SCAN": 2.51, "rev-vdW-DF2": 2.38, "PBE0-D3(BJ)": 2.51}, "r²SCAN+rVV10": {"zero-point_energies_to_add_eV": {"before the top": 0.14, "top": 0.13, "products": 0.29}, "top's_imaginary_wavenumber_with_the_rest_of_the_film_held_per_cm": 941, "bare_film": {"M's_neighbours_Å": "O 1.64, N 1.69, N 1.72, N 1.75", "X's_neighbours_Å": "Si 1.68, Si 1.69, Si 1.73", "angles_at_X_from_M_degrees": [90, 156], "distances_Å": {"M–X": 1.69}, "Bader_charges": {"M": 3.15, "X": -2.32}, "gap_at_Γ_eV": {"r²SCAN+rVV10": 3.21, "PBE0-D3(BJ)": 4.96}}, "before the top": {"distances_Å": {"M–X": 1.69, "M–Y": 3.14, "Y–H": 0.74, "X–H": 2.67}, "Bader_charges": {"M": 3.15, "X": -2.32, "Y": 0.02, "H": -0.02}, "Y's_neighbours_Å": "H 0.74", "gap_at_Γ_eV": {"r²SCAN+rVV10": 3.26, "PBE0-D3(BJ)": 5.01}}, "top": {"distances_Å": {"M–X": 1.83, "M–Y": 1.7, "Y–H": 1.16, "X–H": 1.19}, "Bader_charges": {"M": 3.1, "X": -2.14, "Y": -0.57, "H": 0.39}, "gap_at_Γ_eV": {"r²SCAN+rVV10": 3.27, "PBE0-D3(BJ)": 5.01}}, "products": {"distances_Å": {"M–X": 1.83, "M–Y": 1.51, "Y–H": 3.2, "X–H": 1.02}, "Bader_charges": {"M": 3.05, "X": -2.08, "Y": -0.68, "H": 0.48}, "Y's_neighbours_Å": "Si 1.51", "gap_at_Γ_eV": {"r²SCAN+rVV10": 3.24, "PBE0-D3(BJ)": 4.99}}, "atoms_about_M_at_the_top_Å": "Si(M) 0.00 0.00 0.00; O -0.07 -0.34 1.63; H(Y) -0.36 -1.66 -0.05; N -1.33 0.44 -1.04; H(H) 0.32 -1.48 -0.97; N(X) 0.83 -0.57 -1.53; N 0.71 1.69 0.30; Si -0.55 -0.02 -2.47; Si 1.34 -0.81 2.19; O 2.45 -0.76 0.92; Si -0.47 2.68 1.10; Si -2.71 1.07 -0.36; N -2.04 1.89 1.06; O 2.84 1.31 -1.32; Si 2.12 -1.24 -2.43; N -1.14 -1.36 -3.33; N -0.27 1.18 -3.59; O -2.73 -2.51 -1.04; N 2.93 -2.42 -1.43; N 2.62 0.04 -3.47; O -1.79 -3.85 1.09; N 1.37 -2.56 -3.30", "rates": {"25 °C": {"log10_prefactor_per_s": 12.8, "log10_rate_once_there_per_s": -29.4, "log10_rate_at_1_bar_per_s": -42.0, "its_range_over_the_methods": [-44.4, -40.7], "free_energy_of_reaction_eV": 2.72}, "400 °C": {"log10_prefactor_per_s": 12.4, "log10_rate_once_there_per_s": -6.2, "log10_rate_at_1_bar_per_s": -15.0, "its_range_over_the_methods": [-16.1, -14.4], "free_energy_of_reaction_eV": 3.22}, "900 °C": {"log10_prefactor_per_s": 12.2, "log10_rate_once_there_per_s": 1.5, "log10_rate_at_1_bar_per_s": -5.9, "its_range_over_the_methods": [-6.5, -5.5], "free_energy_of_reaction_eV": 3.9}}}}], "run_times": ["r²SCAN+rVV10 relaxation of the film alone, in VASP, 3 runs (110 atoms): 224 to 251 s each on 16 vCPUs (AMD EPYC, Intel Xeon).", "a search for the reaction's paths with the learned potential PET-MAD and D3(BJ), 3 runs (112 atoms): 3,239 to 3,365 s each on 8 vCPUs (Intel Xeon).", "r²SCAN+rVV10 search for the saddle and its two sides, in VASP, with the learned potential PET-MAD choosing the steps, 5 runs (112 atoms): 841 to 2,932 s each on 16 vCPUs (AMD EPYC).", "r²SCAN+rVV10 relaxation of the products, in VASP, with the learned potential PET-MAD choosing the steps, 5 runs (112 atoms): 144 to 288 s each on 16 vCPUs (AMD EPYC).", "single points in r²SCAN+rVV10, then rev-vdW-DF2, then r²SCAN, then PBE0-D3(BJ), in VASP, 19 runs (2 to 112 atoms): 162 to 1,946 s each on 16 vCPUs (AMD EPYC, Intel Xeon).", "r²SCAN+rVV10 vibrations of the reacting atoms, by finite differences, in VASP, 20 runs (110 to 112 atoms): 502 to 1,179 s each on 16 vCPUs (AMD EPYC, Intel Xeon).", "r²SCAN+rVV10 single points with no spin, opposed spins and as a triplet, in VASP, 10 runs (112 atoms): 345 to 894 s each on 16 vCPUs (AMD EPYC, Intel Xeon).", "r²SCAN+rVV10 relaxation of the film once the gas is taken out, in VASP, with the learned potential PET-MAD choosing the steps, 5 runs (110 atoms): 106 to 250 s each on 16 vCPUs (AMD EPYC).", "r²SCAN+rVV10 relaxation and vibrations of the free gas, in VASP (2 atoms): 198 s on 16 vCPUs (AMD EPYC)."]}